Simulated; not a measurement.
{"formula": "ScCuZn", "space_group": "P-62m", "property": "Bader charges", "method": {"name": "r²SCAN, with Bader's analysis of the density", "program": "our DFT code", "known_error": "In our tests on over 100 crystals, our DFT code's and VASP's mean charges of an element differed by 0.01 e in the median, and by about 0.3 e at most, in perchlorates, where our DFT code's match a calculation with all the electrons."}, "notes": ["Sites are numbered by element in the order of the structure's list, and are given only where an element's atoms differ by 0.05 e or more.", "A Bader charge is not an oxidation state: in a salt it's usually smaller, and in an alloy it also counts how the atoms share the space.", "Our own script averages the atoms' charges, and gives any maximum of the density on a bond between two like atoms of a non-metal or metalloid to those atoms.", "Electrons between the atoms, as in an electride, count as an atom's unless the density has a maximum there."], "caution": "The crystal's structure or ground state is in some doubt; see the notes after the results.", "values": {"mean_charges_e": {"Sc": 1.56, "Cu": -1.1, "Zn": -0.45}, "charges_of_unlike_sites_e": {"Cu1": -0.76, "Cu2": -1.28}, "mean_basin_volumes_Å3": {"Sc": 11.5, "Cu": 19.0, "Zn": 17.7}}, "structure": {"cell": {"a": 6.801, "c": 3.61}, "sites": [["Sc", "3f", 0.4106, 0, 0], ["Cu", "1a", 0, 0, 0], ["Cu", "2d", "1/3", "2/3", 0.5], ["Zn", "3g", 0.7492, 0, 0.5]], "relaxed_in": "r²SCAN", "starting_structure": "a calculated one from the Open Quantum Materials Database"}, "ground_state": {"method": "r²SCAN", "program": "our DFT code", "energy_above_hull_meV_per_atom": 0, "magnetic_order": "none"}, "notes_on_the_results": {"notes": ["The remaining notes are on the crystal's structure and ground state.", "Learned potentials relaxed some other structures of this formula and put them higher, and DFT didn't calculate them, so one may still be lower."]}, "run_times": {"this_property": ["Our DFT code, r²SCAN single point with Bader charges (9 atoms, 686 k-points): 55 s on 4 vCPUs (Intel Xeon)."]}}